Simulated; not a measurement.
{"formula": "Na2SrMnV2O8", "space_group": "P2_1/c", "property": "electric field gradients and quadrupole couplings", "method": {"name": "r²SCAN+U (U = 1.7 eV on Mn and 1 eV on V)", "program": "dft", "known_error": "In our tests on 74 crystals, none a known magnet or with a U, 83 quadrupole couplings lay typically 10% from the measured ones, but small ones can be far off, and in four salts with nearly degenerate d orbitals Fe's Mössbauer splittings were mostly 1.6 to 3 times too large."}, "notes": ["The gradients are for atoms at rest. Vzz is the tensor's principal value of largest size. A coupling is the size of eQVzz/h, for the isotope's tabulated quadrupole moment Q (Stone, IAEA, INDC(NDS)-0833, 2021). A site's number counts its element's sites in the structure's order.", "The gradients are those of the magnetic state, whose order, uneven filling of the orbitals or slight distortion can give a site a gradient or an asymmetry that the structure's symmetry forbids. Where it makes a site's atoms differ, the largest is given. An NQR line leaves out the hyperfine field of that order, which would split it.", "The remaining notes are on the crystal's structure and ground state.", "In our tests on oxides of divalent Mn or Ni, the gap in r²SCAN with a U was mostly too narrow, by up to 1.8 eV.", "r²SCAN+U can choose the wrong magnetic order, or give one to a crystal that really has none."], "caution": "Some of these results are doubtful; see the notes after them.", "structure": {"cell": {"a": 13.763, "b": 5.542, "c": 9.631, "beta": 90.06}, "sites": [["Na", "4e", 0.084, 0.0308, 0.3182], ["Na", "4e", 0.415, 0.5282, 0.1489], ["Sr", "4e", 0.2493, 0.567, 0.4582], ["Mn", "2a", 0, 0, 0], ["Mn", "2b", 0.5, 0, 0], ["V", "4e", 0.1363, 0.0215, 0.6467], ["V", "4e", 0.3632, 0.0387, 0.3159], ["O", "4e", 0.0733, 0.0155, 0.8011], ["O", "4e", 0.0852, 0.6853, 0.0352], ["O", "4e", 0.1244, 0.1888, 0.0823], ["O", "4e", 0.246, 0.0223, 0.3639], ["O", "4e", 0.2515, 0.5604, 0.1831], ["O", "4e", 0.3801, 0.0009, 0.1395], ["O", "4e", 0.4091, 0.1849, 0.8626], ["O", "4e", 0.4263, 0.6784, 0.9074]], "relaxed_in": "r²SCAN+U (U = 1.7 eV on Mn and 1 eV on V)", "starting_structure": "a measured one from the Crystallography Open Database"}, "values": {"sites": {"Na1": {"Vzz_1e21_V_per_m2": 1.32, "asymmetry": 0.65, "Vzz_axis": "at 86° to its shortest bond (to O)", "isotope": "23Na", "quadrupole_coupling_size_MHz": 3.32, "highest_NQR_line_MHz": 1.77}, "Na2": {"Vzz_1e21_V_per_m2": 1.5, "asymmetry": 0.27, "Vzz_axis": "at 78° to its shortest bond (to O)", "isotope": "23Na", "quadrupole_coupling_size_MHz": 3.77, "highest_NQR_line_MHz": 1.91}, "Sr": {"Vzz_1e21_V_per_m2": 4.81, "asymmetry": 0.18, "isotope": "87Sr", "quadrupole_coupling_size_MHz": 35.5, "highest_NQR_line_MHz": 5.9}, "Mn1": {"Vzz_1e21_V_per_m2": -1.87, "asymmetry": 0.61, "isotope": "55Mn", "quadrupole_coupling_size_MHz": 15.0, "highest_NQR_line_MHz": 4.22}, "Mn2": {"Vzz_1e21_V_per_m2": 4.28, "asymmetry": 0.48, "isotope": "55Mn", "quadrupole_coupling_size_MHz": 34.2, "highest_NQR_line_MHz": 9.84}, "V1": {"Vzz_1e21_V_per_m2": 2.75, "asymmetry": 0.83, "isotope": "51V", "quadrupole_coupling_size_MHz": 3.45, "highest_NQR_line_MHz": 0.685}, "V2": {"Vzz_1e21_V_per_m2": -2.09, "asymmetry": 0.54, "isotope": "51V", "quadrupole_coupling_size_MHz": 2.63, "highest_NQR_line_MHz": 0.547}, "O1": {"Vzz_1e21_V_per_m2": 2.76, "asymmetry": 0.15, "isotope": "17O", "quadrupole_coupling_size_MHz": 1.71, "highest_NQR_line_MHz": 0.51}, "O2": {"Vzz_1e21_V_per_m2": 2.78, "asymmetry": 0.32, "isotope": "17O", "quadrupole_coupling_size_MHz": 1.72, "highest_NQR_line_MHz": 0.507}, "O3": {"Vzz_1e21_V_per_m2": 2.65, "asymmetry": 0.16, "isotope": "17O", "quadrupole_coupling_size_MHz": 1.64, "highest_NQR_line_MHz": 0.49}, "O4": {"Vzz_1e21_V_per_m2": -1.14, "asymmetry": 0.74, "isotope": "17O", "quadrupole_coupling_size_MHz": 0.705, "highest_NQR_line_MHz": 0.195}, "O5": {"Vzz_1e21_V_per_m2": 1.1, "asymmetry": 0.84, "isotope": "17O", "quadrupole_coupling_size_MHz": 0.683, "highest_NQR_line_MHz": 0.185}, "O6": {"Vzz_1e21_V_per_m2": 2.6, "asymmetry": 0.22, "isotope": "17O", "quadrupole_coupling_size_MHz": 1.61, "highest_NQR_line_MHz": 0.478}, "O7": {"Vzz_1e21_V_per_m2": 2.61, "asymmetry": 0.31, "isotope": "17O", "quadrupole_coupling_size_MHz": 1.62, "highest_NQR_line_MHz": 0.476}, "O8": {"Vzz_1e21_V_per_m2": 2.64, "asymmetry": 0.16, "isotope": "17O", "quadrupole_coupling_size_MHz": 1.64, "highest_NQR_line_MHz": 0.488}}}, "ground_state": {"method": "r²SCAN+U", "program": "dft", "energy_above_hull_meV_per_atom": 0, "magnetic_order": "ferromagnetic", "kind_of_order_is_decided_in_this_method": false}, "notes_on_the_results": {"notes": ["Where the asymmetry is near 1, Vzz's sign and axis say little.", "The remaining notes are on the crystal's structure and ground state.", "The magnetic order is undecided, since the lowest states are too close to rank with confidence."]}, "run_times": {"this_property": ["r²SCAN+U single point with electric field gradients (56 atoms, 60 k-points, spin-polarised): 90 s on 16 vCPUs (AMD EPYC)."]}}